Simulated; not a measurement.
{"material": "amorphous SiO₂/largely crystalline HfO₂ with an oxide layer of 75% Sc and 25% Ta", "family": "dipole layers between amorphous silica and largely crystalline hafnia", "design": {"dopant": "Ta", "codopant": "Sc", "share": 75}, "added_cations_1e14_per_cm2": {"Sc": 5.44, "Ta": 1.81}, "method": "Learned potentials made this structure. NEP89 quenched the two films, and PET-MAD relaxed them, and then, with every mass set to 25 u, melted the middle of the stack at 5000 K, held it at 3200 K for 4.5 ps, cooled it to 1400 K in 9 ps and then to 100 K, and relaxed it. r²SCAN at 500 eV (PAW, Γ point, dipole correction) then relaxed it for up to 12 steps, towards 0.12 eV/Å. Atoms tagged 0 stayed where the potentials put them, and those tagged 2 moved as one body. The undoped stacks' and crystalline oxides' values were calculated beforehand in the DFT code, with the same PAW files. A threshold shift is the vacuum step of a blank, which is the same stack with a layer of HfO₂, less this stack's.", "check_against_measurements": "This method missed its check: for six elements, differences between mean shifts were 0.32 V off, where 0.25 was allowed and predicting no change gives 0.44. That supports a large change's direction, and not its size. The other quantities are unchecked. Measured with Sc alone, in other stacks: −0.05 V for a whole film of its oxide, with fixed charge taken out (Adachi et al., ECS Transactions 11(4), 157, 2007).", "limits": "There is no silicon channel, gate metal or fixed charge, and the layer was put at the interface by hand. The potentials have no explicit long-range electrostatics. PET-MAD's energies favour large dipoles more than r²SCAN's do, so it probably exaggerates differences between layers. The slab's free faces can set its gap. The melt's height is fixed by an assumed volume for each oxide, which the added thickness mostly repeats.", "note": "This is one small glass. Its step scatters from glass to glass by 0.6 to 1.2 V, depending on the layer, so only the mean of many is a prediction. A state's shares are as the DFT code divides it among the atoms, and another division would give other shares.", "zero_of_the_shifts": "The blank only adds HfO₂ to HfO₂, which should shift nothing, yet its vacuum step lies 0.26 ± 0.05 V from that of the stack with no layer, for an unknown cause. So the zero of these shifts is unsure by about that much, and those from the blank were mostly more negative than the measured ones. This layer's mean shift is negative from the blank and positive from the stack with no layer, so the calculation doesn't show which way it moves a threshold.", "threshold_shift_of_all_cells_V": {"mean": -0.131, "standard_error": 0.081, "cells": 126, "mean_from_the_stack_with_no_layer": 0.129}, "r2SCAN": {"vacuum_step_hafnia_less_silica_eV": -2.073, "slab_gap_eV": 4.099, "highest_filled_state_shares": {"Si": 0.0, "O": 0.94, "Hf": 0.03, "Sc": 0.02, "Ta": 0.0}, "lowest_empty_state_shares": {"Si": 0.0, "O": 0.35, "Hf": 0.15, "Sc": 0.19, "Ta": 0.32}, "threshold_shift_V": 0.141, "largest_force_left_eV_per_angstrom": 0.103, "dopants": {"Sc": {"effective_coordination_number": 4.54, "oxygen_bond_angstrom": 2.062, "share_of_its_oxygens_on_Si": 0.5, "share_of_its_oxygens_on_Hf": 0.54}, "Ta": {"effective_coordination_number": 4.66, "oxygen_bond_angstrom": 1.921, "share_of_its_oxygens_on_Si": 0.4, "share_of_its_oxygens_on_Hf": 0.4}}, "Si_O_Si_bridges": 39, "oxygens_on_one_Si": 18, "O_O_bonds": 0}, "structure_from_the_learned_potentials": {"cell_angstrom": [10.5, 10.5, 29.0], "elements": "Si O O O O Si Si O O O Si O Si O O Si Si O Si Si O O O O O O O Si O O Si O O O O O O O Si O Si Si O O Si O Si O O O O Si O O O O Si O O O Si O O Si O O Si O O Si Si Si O Hf Hf O O O O O O O O Hf O Hf O O O O O Hf O Hf O Hf O O O O O Hf Hf O O Hf Hf O O O O O Hf Hf O O O O Hf Hf O O O O Hf Hf O O O O Hf Hf O O Hf Hf O Hf Hf O O O Hf O Sc Sc Sc O Ta O O O Ta Sc O O O O O O O O Sc O O Sc", "tags": "0000010110110111001010101011001011000011011001010110110111100001101001002212221211111122212121211221211122121112221111221221121112222221122122111111111111111111111111", "positions_angstrom": [[2.89, 8.423, 5.78], [7.888, 6.806, 6.129], [8.286, 2.009, 7.107], [9.665, 8.575, 5.632], [4.387, 8.602, 5.205], [10.307, 1.306, 14.861], [6.776, 9.222, 8.662], [4.027, 2.683, 13.153], [1.237, 4.333, 13.152], [8.072, 8.752, 7.798], [10.302, 10.142, 12.352], [0.166, 4.87, 10.012], [1.938, 3.24, 6.847], [6.933, 0.213, 9.304], [8.056, 5.696, 10.628], [9.473, 5.921, 9.809], [1.843, 8.073, 8.322], [3.144, 2.26, 6.368], [7.559, 8.997, 13.094], [1.388, 6.0, 6.322], [5.442, 2.044, 10.722], [4.971, 0.527, 5.615], [0.954, 9.171, 11.817], [1.742, 9.541, 5.423], [4.848, 7.985, 11.718], [8.966, 5.626, 8.317], [10.07, 7.386, 10.234], [2.948, 4.982, 16.558], [0.643, 9.047, 7.78], [0.4, 2.81, 6.543], [9.977, 1.773, 10.144], [2.182, 4.626, 6.084], [4.593, 0.259, 12.613], [1.439, 4.983, 16.059], [7.006, 9.18, 5.37], [5.868, 2.868, 6.06], [1.496, 6.551, 7.854], [10.315, 5.756, 6.025], [0.97, 7.792, 11.005], [6.553, 7.946, 9.671], [8.16, 8.385, 6.204], [5.177, 1.783, 12.403], [9.322, 0.45, 15.797], [10.125, 0.452, 6.153], [8.85, 5.644, 6.693], [0.872, 2.485, 10.605], [0.329, 9.528, 6.242], [2.111, 8.078, 9.881], [4.987, 1.571, 8.119], [8.691, 2.732, 10.248], [1.365, 6.629, 11.999], [9.874, 1.693, 7.124], [9.75, 0.519, 11.132], [4.638, 10.148, 10.138], [2.157, 7.042, 5.345], [6.742, 9.69, 11.86], [5.119, 9.577, 11.602], [2.569, 4.519, 10.869], [9.13, 9.186, 12.889], [5.635, 9.435, 7.535], [4.702, 1.822, 6.526], [6.578, 3.609, 8.421], [3.113, 8.473, 7.397], [2.22, 5.289, 12.288], [3.393, 8.706, 18.156], [1.97, 3.516, 8.432], [1.427, 3.849, 9.933], [10.328, 1.296, 8.609], [8.047, 4.34, 6.229], [5.461, 0.916, 9.494], [7.188, 3.207, 6.951], [5.518, 9.542, 5.922], [3.516, 2.146, 21.967], [0.016, 0.675, 23.36], [0.14, 4.976, 19.628], [7.012, 2.145, 21.972], [5.261, 4.632, 23.737], [5.267, 7.074, 23.788], [5.282, 8.843, 20.191], [5.268, 9.882, 23.733], [8.675, 0.746, 19.702], [7.081, 9.511, 14.505], [8.416, 3.427, 19.816], [3.517, 9.904, 19.727], [3.074, 3.973, 17.892], [3.644, 4.86, 19.678], [0.013, 4.673, 21.78], [0.01, 7.396, 21.975], [0.021, 9.924, 21.776], [7.169, 0.762, 17.611], [1.769, 9.879, 23.731], [8.85, 2.243, 18.182], [3.513, 4.674, 21.782], [5.117, 7.6, 17.65], [0.014, 2.148, 21.974], [7.001, 10.041, 19.625], [8.748, 8.776, 20.128], [3.514, 7.394, 21.978], [8.762, 4.633, 23.736], [8.823, 6.014, 20.067], [7.018, 7.392, 21.969], [7.026, 4.943, 19.706], [0.177, 4.202, 14.76], [5.88, 6.828, 16.069], [1.768, 1.821, 23.784], [3.517, 0.675, 23.358], [8.893, 7.426, 18.481], [8.76, 7.077, 23.795], [8.583, 7.651, 16.399], [7.588, 5.756, 17.947], [0.052, 3.538, 18.214], [3.52, 9.919, 21.777], [7.014, 5.926, 23.364], [8.762, 3.263, 22.262], [5.32, 3.697, 20.118], [5.09, 0.644, 19.1], [7.288, 7.368, 12.835], [5.202, 6.114, 19.18], [7.013, 0.677, 23.363], [8.764, 8.512, 22.26], [1.138, 2.163, 15.439], [1.762, 4.629, 23.736], [8.768, 9.886, 23.728], [1.96, 6.027, 19.765], [1.73, 2.283, 18.337], [1.764, 8.51, 22.26], [1.716, 8.771, 20.153], [7.035, 8.596, 18.203], [1.989, 0.77, 19.631], [5.262, 1.826, 23.79], [5.263, 3.265, 22.262], [5.267, 8.511, 22.261], [1.758, 7.071, 23.79], [7.015, 9.922, 21.779], [0.009, 5.925, 23.366], [7.633, 5.813, 15.946], [10.479, 8.821, 18.188], [1.765, 3.263, 22.26], [3.511, 5.924, 23.367], [8.008, 3.33, 16.712], [8.762, 1.825, 23.789], [7.015, 4.67, 21.781], [0.018, 10.184, 19.615], [1.846, 3.45, 20.096], [7.053, 3.718, 10.287], [7.332, 2.731, 14.879], [1.679, 7.549, 18.419], [5.446, 1.848, 15.55], [5.225, 0.785, 17.12], [6.627, 4.565, 14.637], [6.553, 2.362, 12.977], [9.25, 5.453, 14.828], [6.415, 6.853, 11.263], [3.333, 2.286, 15.119], [3.323, 6.428, 17.172], [3.533, 5.694, 13.088], [5.257, 9.572, 16.576], [0.4, 0.487, 13.59], [3.822, 4.184, 15.424], [9.394, 2.58, 14.335], [0.049, 6.304, 18.146], [5.758, 5.132, 11.508], [7.901, 9.522, 16.251], [0.076, 1.104, 18.095], [3.318, 1.408, 17.06], [4.968, 4.527, 13.532]]}, "structure_after_r2SCAN": {"cell_angstrom": [10.5, 10.5, 29.0], "elements": "Si O O O O Si Si O O O Si O Si O O Si Si O Si Si O O O O O O O Si O O Si O O O O O O O Si O Si Si O O Si O Si O O O O Si O O O O Si O O O Si O O Si O O Si O O Si Si Si O Hf Hf O O O O O O O O Hf O Hf O O O O O Hf O Hf O Hf O O O O O Hf Hf O O Hf Hf O O O O O Hf Hf O O O O Hf Hf O O O O Hf Hf O O O O Hf Hf O O Hf Hf O Hf Hf O O O Hf O Sc Sc Sc O Ta O O O Ta Sc O O O O O O O O Sc O O Sc", "tags": "0000010110110111001010101011001011000011011001010110110111100001101001002212221211111122212121211221211122121112221111221221121112222221122122111111111111111111111111", "positions_angstrom": [[2.89, 8.423, 5.78], [7.888, 6.806, 6.129], [8.286, 2.009, 7.107], [9.665, 8.575, 5.632], [4.387, 8.602, 5.205], [10.404, 1.356, 14.826], [6.776, 9.222, 8.662], [4.0, 2.715, 13.077], [1.243, 4.356, 13.13], [8.072, 8.752, 7.798], [10.372, 10.203, 12.343], [0.176, 4.892, 10.008], [1.938, 3.24, 6.847], [6.942, 0.218, 9.292], [8.092, 5.736, 10.647], [9.491, 5.948, 9.8], [1.843, 8.073, 8.322], [3.144, 2.26, 6.368], [7.64, 9.051, 13.08], [1.388, 6.0, 6.322], [5.471, 2.075, 10.691], [4.971, 0.527, 5.615], [0.991, 9.207, 11.792], [1.742, 9.541, 5.423], [4.924, 8.044, 11.809], [8.966, 5.626, 8.317], [10.09, 7.415, 10.225], [3.032, 5.021, 16.483], [0.643, 9.047, 7.78], [0.4, 2.81, 6.543], [9.982, 1.795, 10.134], [2.182, 4.626, 6.084], [4.744, 0.32, 12.646], [1.536, 5.132, 15.966], [7.006, 9.18, 5.37], [5.868, 2.868, 6.06], [1.496, 6.551, 7.854], [10.315, 5.756, 6.025], [0.991, 7.817, 10.997], [6.542, 7.95, 9.668], [8.16, 8.385, 6.204], [5.201, 1.867, 12.358], [9.464, 0.433, 15.729], [10.125, 0.452, 6.153], [8.85, 5.644, 6.693], [0.874, 2.508, 10.603], [0.329, 9.528, 6.242], [2.137, 8.074, 9.876], [4.987, 1.571, 8.119], [8.7, 2.757, 10.231], [1.376, 6.66, 12.005], [9.874, 1.693, 7.124], [9.756, 0.549, 11.134], [4.668, 10.173, 10.177], [2.157, 7.042, 5.345], [6.849, 9.698, 11.804], [5.207, 9.623, 11.626], [2.576, 4.547, 10.853], [9.213, 9.268, 12.948], [5.635, 9.435, 7.535], [4.702, 1.822, 6.526], [6.578, 3.609, 8.421], [3.113, 8.473, 7.397], [2.232, 5.315, 12.272], [3.42, 8.769, 18.03], [1.97, 3.516, 8.432], [1.432, 3.868, 9.927], [10.328, 1.296, 8.609], [8.047, 4.34, 6.229], [5.478, 0.925, 9.485], [7.188, 3.207, 6.951], [5.518, 9.542, 5.922], [3.58, 2.207, 21.825], [0.079, 0.737, 23.218], [0.174, 4.982, 19.492], [7.076, 2.206, 21.83], [5.325, 4.694, 23.595], [5.331, 7.135, 23.646], [5.337, 8.886, 20.02], [5.332, 9.944, 23.591], [8.751, 0.801, 19.657], [7.101, 9.625, 14.447], [8.584, 3.524, 19.751], [3.577, 9.981, 19.591], [3.12, 3.989, 17.794], [3.722, 4.955, 19.53], [0.077, 4.734, 21.638], [0.074, 7.458, 21.833], [0.085, 9.986, 21.634], [7.268, 0.732, 17.577], [1.832, 9.941, 23.589], [8.923, 2.258, 18.15], [3.577, 4.735, 21.639], [5.174, 7.727, 17.613], [0.078, 2.209, 21.832], [7.078, 10.087, 19.497], [8.826, 8.83, 19.991], [3.578, 7.456, 21.835], [8.826, 4.694, 23.593], [8.838, 6.095, 19.924], [7.082, 7.454, 21.826], [7.096, 5.008, 19.546], [0.235, 4.259, 14.763], [5.883, 7.062, 15.963], [1.832, 1.882, 23.641], [3.58, 0.736, 23.216], [8.971, 7.477, 18.349], [8.824, 7.138, 23.653], [8.686, 7.78, 16.255], [7.667, 5.779, 17.74], [0.101, 3.581, 18.023], [3.584, 9.98, 21.634], [7.078, 5.988, 23.222], [8.826, 3.324, 22.12], [5.386, 3.759, 19.971], [5.165, 0.731, 19.028], [7.385, 7.413, 12.869], [5.324, 6.192, 19.119], [7.077, 0.739, 23.22], [8.827, 8.574, 22.118], [1.211, 2.225, 15.45], [1.825, 4.69, 23.594], [8.832, 9.947, 23.586], [2.01, 6.064, 19.663], [1.777, 2.321, 18.201], [1.827, 8.572, 22.117], [1.785, 8.825, 20.022], [7.117, 8.618, 18.099], [2.059, 0.827, 19.506], [5.326, 1.887, 23.648], [5.327, 3.326, 22.12], [5.331, 8.572, 22.119], [1.822, 7.133, 23.647], [7.078, 9.984, 21.637], [0.073, 5.986, 23.223], [7.623, 6.08, 15.772], [10.549, 8.86, 18.071], [1.829, 3.324, 22.118], [3.575, 5.986, 23.225], [7.928, 3.179, 16.726], [8.826, 1.887, 23.647], [7.079, 4.732, 21.638], [0.096, 10.218, 19.5], [1.853, 3.496, 19.957], [7.074, 3.764, 10.28], [7.392, 2.881, 14.834], [1.738, 7.577, 18.31], [5.516, 1.908, 15.444], [5.321, 0.896, 17.053], [6.624, 4.694, 14.624], [6.519, 2.604, 12.904], [9.253, 5.43, 14.788], [6.467, 6.913, 11.288], [3.401, 2.31, 15.043], [3.458, 6.41, 17.196], [3.549, 5.707, 13.068], [5.301, 9.686, 16.538], [0.519, 0.591, 13.529], [3.891, 4.201, 15.363], [9.457, 2.619, 14.346], [0.109, 6.334, 18.043], [5.773, 5.214, 11.499], [7.974, 9.633, 16.17], [0.137, 1.128, 18.004], [3.403, 1.455, 16.981], [5.016, 4.549, 13.459]]}, "run_times": ["melt and quench of 2 cells with the learned potential PET-MAD, 64 runs (166 atoms): 2,144 to 5,477 s each on 4 vCPUs (AMD EPYC, Intel Xeon).", "r²SCAN relaxation, 127 runs (166 atoms): 121 to 1,001 s each on 16 vCPUs (AMD EPYC, Intel Xeon).", "HSE06 single point, 4 runs (166 atoms): 422 to 528 s each on 16 vCPUs (AMD EPYC)."]}